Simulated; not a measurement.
{"formula": "Zn2GeSiAs4", "space_group": "I-4", "property": "orbital make-up of the electronic states", "method": {"name": "r²SCAN, with Löwdin's projections of the states", "program": "our DFT code", "known_error": "In our tests on 61 crystals, our DFT code and VASP agreed within 0.05 eV on a centre and 1 point on a share nine times in ten, but another choice of orbitals often changes a share by 10 to 60% of itself, and typically moves a centre by 0.1 eV, or by 0.3 for an early metal's d and 0.7 for a metal's p."}, "notes": ["Our DFT code projects the states on free atoms' orbitals, made orthogonal by Löwdin's method, and our own script averages over energy, so counts and shares are approximate.", "A shell's centre is the mean energy of the middle 80% of its filled states, over all its element's atoms, and its marks are the means around their 10% and 90% points. Its count includes its share of the bonds, so a formally empty shell has one too.", "In our tests against measurement (in arXiv:1505.05245 and arXiv:2007.11150), r²SCAN put the d states of Zn and Cd 1.6 to 3.2 eV too high.", "Energies are from the valence-band top, and states are counted down to −17 eV. A shell may have gaps between its marks, so its centre is a mean and needn't be a level. Weight in a distant band can pull a mark far out, and the centre too.", "The shares of the highest filled and the lowest empty state are means over any states that are degenerate with them. Those within 0.3 eV can differ, since a flatter band nearby can outweigh that state.", "The rest of the states lies in shells that aren't named, such as most elements' outer s, or in no orbital, as between the atoms. Most metals' empty p shells aren't projected on, so their neighbours' counts and shares take in part of that weight."], "structure": {"cell": {"a": 5.64, "c": 11.06}, "sites": [["Zn", "2a", 0, 0, 0], ["Zn", "2c", 0, 0.5, 0.25], ["Ge", "2b", 0, 0, 0.5], ["Si", "2d", 0, 0.5, 0.75], ["As", "8g", 0.2431, 0.256, 0.6276]], "relaxed_in": "r²SCAN", "starting_structure": "a calculated one from the Open Quantum Materials Database"}, "values": {"filled_shells": {"Zn 3d": {"electrons_per_atom": 10.0, "centre_eV": -7.02, "lower_mark_eV": -7.3, "upper_mark_eV": -6.7}, "Ge 4s": {"electrons_per_atom": 1.3, "centre_eV": -9.57, "lower_mark_eV": -13.1, "upper_mark_eV": -5.7}, "Ge 4p": {"electrons_per_atom": 2.4, "centre_eV": null, "lower_mark_eV": null, "upper_mark_eV": -1.8}, "Si 3p": {"electrons_per_atom": 2.4, "centre_eV": null, "lower_mark_eV": null, "upper_mark_eV": -2.1}, "As 4s": {"electrons_per_atom": 1.7, "centre_eV": -11.07, "lower_mark_eV": -12.9, "upper_mark_eV": -5.0}, "As 4p": {"electrons_per_atom": 4.0, "centre_eV": -3.1, "lower_mark_eV": -6.9, "upper_mark_eV": -0.9}}, "shares_within_0.3_eV_of_the_valence_band_top_percent": {"As 4p": 85, "Ge 4p": 3, "Zn 3d": 3, "Si 3p": 2, "As 4s": 1, "the rest": 6}, "shares_within_0.3_eV_of_the_conduction_band_bottom_percent": {"As 4p": 41, "Ge 4s": 23, "As 4s": 10, "Si 3p": 9, "Ge 4p": 2, "Zn 3d": 1, "the rest": 15}, "shares_of_the_highest_filled_state_percent": {"As 4p": 87, "Ge 4p": 4, "Zn 3d": 3, "the rest": 5}, "shares_of_the_lowest_empty_state_percent": {"As 4p": 34, "Ge 4s": 24, "As 4s": 14, "Si 3p": 11, "Ge 4p": 1, "the rest": 16}}, "ground_state": {"method": "r²SCAN", "program": "our DFT code", "energy_above_hull_meV_per_atom": 0, "magnetic_order": "none"}, "notes_on_the_results": {"notes": ["Part of Ge 4p lies far down, among the s bands, which pull its lower mark down to −11.6 eV, and can pull its centre too, which comes out at −4.83 eV, so neither is given as a value.", "Part of Si 3p lies far down, among the s bands, which pull its lower mark down to −11.6 eV, and can pull its centre too, which comes out at −5.21 eV, so neither is given as a value.", "The remaining notes are on the crystal's structure and ground state.", "At its size, the gap in r²SCAN is typically 20 to 40% too narrow, by our tests, and can be under half the real one."]}, "run_times": {"this_property": ["Our DFT code, r²SCAN single point with density of states (8 atoms, 5×5×5 k-mesh, 11×11×11 k-mesh for the density of states): 19 s on 16 vCPUs (AMD EPYC)."]}}